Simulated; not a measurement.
{"reaction": "SiMe(OMe)3 → Si(OMe)3 + Me", "what": "Loss of Me from trimethoxy(methyl)silane as a radical, in the gas", "ligands": {"Me": "methyl", "OMe": "methoxo"}, "about": "Each species is calculated as one uncharged molecule in vacuum, in its lowest form found, whatever its form in a real solid, liquid or vapour. Molecules are chosen to fill series, and some have never been made.", "series": ["Loss of Me from MMe(OMe)3 as a radical, in the gas", "Loss of X from Si(OMe)3X as a radical, in the gas", "Loss of Me from SiMeZ3 as a radical, in the gas", "Loss of Me from SiMeₙ(OMe)₄₋ₙ as a radical, in the gas"], "method": {"program": "The DFT code, in Gaussian basis sets, with all electrons and scalar relativity (X2C).", "structures": "Shapes, conformers and spins were searched with the learned potential OrbMol-v2. The lowest few of each spin were then relaxed in PBE0-D3(BJ), which also gave the harmonic vibrations. That used x2c-TZVPPall on C and H, and the energies' basis on other atoms.", "energies": "Single points on those structures, each with a search for lower electronic states, in x2c-TZVPPall (quadruple zeta from K on) with added diffuse functions, and with no counterpoise correction. Open shells are unrestricted, and so is a singlet where that lowers it. Each species has the spin that is lowest in ωB97M-V, which is the main method. ωB97M(2) is a double hybrid.", "CCSD(T)": "On restricted Hartree–Fock orbitals, in x2c-TZVPPall, plus MP2's change on going to x2c-QZVPPall with added diffuse functions. Hf to Hg instead have cc-pwCVTZ-PP and cc-pwCVQZ-PP, with core potentials. The valence is correlated, with any shells just under it, and the rest is frozen. It isn't extrapolated to a complete basis.", "thermal_terms": "An ideal gas at 1 bar, of rigid rotors with PBE0-D3(BJ)'s unscaled harmonic vibrations. The entropy of modes under about 100 cm⁻¹ is damped by Grimme's formula. Only one conformer counts, so entropies and free energies of floppy molecules are rough. All the methods share these terms, and the spin–orbit shift.", "charges_and_bond_orders": "Intrinsic charges and spin populations come from the DFT code's own form of intrinsic atomic orbitals, and bond orders are Wiberg–Mayer indices in similar orbitals.", "spin_orbit_coupling": "Only degenerate radicals' first-order lowering is counted, from their PBE0 orbitals, or for a free atom from the DFT code's built-in PBE atom."}, "check_against_measurements": "On 36 measured main-group bond enthalpies (nearly all to H, halogens or alkyls, and none of them to Ga or In), ωB97M-V is off by a mean of 10 kJ/mol (3.1%), and passes the marks that were set beforehand. Its changes between like molecules are 18% off, and 40 of the 40 clear ones have the right sign. The other methods' mean errors are PBE0-D3(BJ) 4.7% on 39, r²SCAN-D4 5.4% on 39, ωB97M(2) 3.3%, CCSD(T) 3.3% on 38. Cases that the two ωB97M functionals were probably fitted to don't count for those.", "check_of_the_search": "Of 139 random reactions that were searched again, with 2.5 times the effort and other random starts, 0 of 263 species and 2 of 32 saddles came out over 4 kJ/mol lower. The largest fall in a barrier was 41 kJ/mol (13%). The reaction enthalpies moved by a mean of 0.1 kJ/mol (0.04%). That leaves out 1 whose repeat hadn't ended.", "products_less_reactants": {"enthalpy_at_298_K_kJ_per_mol": {"ωB97M-V": 416.6, "PBE0-D3(BJ)": 393.2, "r²SCAN-D4": 374.7, "ωB97M(2)": 412.1, "CCSD(T)": 406.0}, "agreement": "The 5 values agree on its sign. They span 42 kJ/mol, or 10% of ωB97M-V's.", "its_parts_kJ_per_mol": {"ωB97M-V electronic energy": 431.7, "spin–orbit shift": 0.0, "PBE0-D3(BJ) zero-point energy": -20.6, "heating to 298 K": 5.5}, "PBE0-D3(BJ)_entropy_at_298_K_J_per_mol_K": 158, "ωB97M-V_Gibbs_energy_at_1_bar_kJ_per_mol": {"298 K": 369, "500 K": 337, "700 K": 305}, "D3(BJ)_dispersion's_part_of_PBE0's_value_kJ_per_mol": 9.9}, "the_broken_bond_in_PBE0-D3(BJ)": {"ligand": "Me", "distances_Å": {"Si–C": 1.848}, "bond_order": 0.83, "relaxed_force_constant_N_per_m": 310, "ligand's_intrinsic_charge_e": -0.32, "ligand's_Bader_charge_e": -0.7, "electronic_energy_to_part_the_unrelaxed_fragments_kJ_per_mol": 447, "their_relaxation_afterwards_kJ_per_mol": {"the rest": -4, "the ligand": -35}}, "ceilings_on_the_rate": {"method": "A rough ceiling, as no path was searched: the equilibrium constant, times the rate at which the two products would rejoin if every collision of hard spheres 5 Å across did so, and at most kT/h. A barrier to rejoining, a change of spin or the need to line up makes the real rate lower, perhaps by powers of ten. It's the forward rate alone, in the high-pressure limit, so a small molecule at a reactor's pressure can be far slower, and a surface far faster. The rates aren't checked against measurements, and an error of 10 kJ/mol changes one 8-fold at 300 °C. The methods share their entropies, whose error can be tenfold too, and isn't in the spread.", "200 °C": {"log10_of_the_rate_per_s": {"ωB97M-V": -27.7, "PBE0-D3(BJ)": -25.1, "r²SCAN-D4": -23.1, "ωB97M(2)": -27.2, "CCSD(T)": -26.5}, "spread_across_methods_in_powers_of_ten": 4.6, "in_ωB97M-V": {"set_by": "the products' parting", "ΔH_kJ_per_mol": 417, "log10_of_the_prefactor_of_exp(−ΔH/RT)_per_s": 18.4}}, "300 °C": {"log10_of_the_rate_per_s": {"ωB97M-V": -19.7, "PBE0-D3(BJ)": -17.5, "r²SCAN-D4": -15.9, "ωB97M(2)": -19.3, "CCSD(T)": -18.7}, "spread_across_methods_in_powers_of_ten": 3.8, "in_ωB97M-V": {"set_by": "the products' parting", "ΔH_kJ_per_mol": 417, "log10_of_the_prefactor_of_exp(−ΔH/RT)_per_s": 18.3}}, "400 °C": {"log10_of_the_rate_per_s": {"ωB97M-V": -14.1, "PBE0-D3(BJ)": -12.3, "r²SCAN-D4": -10.8, "ωB97M(2)": -13.7, "CCSD(T)": -13.3}, "spread_across_methods_in_powers_of_ten": 3.3, "in_ωB97M-V": {"set_by": "the products' parting", "ΔH_kJ_per_mol": 416, "log10_of_the_prefactor_of_exp(−ΔH/RT)_per_s": 18.2}}}, "species": [{"species": "SiMe(OMe)3", "name": "trimethoxy(methyl)silane", "formula": "C4H12O3Si", "spin": "singlet", "starts_relaxed": {"by the learned potential": 32, "by DFT, until clearly higher": 3}, "in_PBE0-D3(BJ)": {"bonds_to_the_centre": [{"ligand": "Me", "count": 1, "distances_Å": {"Si–C": 1.848}, "bond_order": 0.83, "relaxed_force_constant_N_per_m": 310, "ligand's_intrinsic_charge_e": -0.32}, {"ligand": "OMe", "count": 2, "distances_Å": {"Si–O": 1.631}, "bond_order": 0.77, "relaxed_force_constant_N_per_m": 478, "ligand's_intrinsic_charge_e": -0.46}, {"ligand": "OMe", "count": 1, "distances_Å": {"Si–O": 1.642}, "bond_order": 0.75, "relaxed_force_constant_N_per_m": 454, "ligand's_intrinsic_charge_e": -0.47}], "angles_degrees": {"C–Si–O": [107, 112, 114], "O–Si–O": [105, 108, 112]}, "centre's_charge_e": {"intrinsic": 1.7, "Bader": 3.17}, "dipole_moment_D": 1.15, "highest_filled_level_eV": -8.06, "orbital_gap_eV": 7.87, "zero_point_energy_kJ_per_mol": 434.5, "entropy_at_298_K_J_per_mol_K": 463, "strongest_harmonic_infrared_bands_[cm⁻¹,km/mol]": [[860, 162], [880, 150], [1147, 557], [1217, 284], [3018, 134]], "atoms_Å": "Si 0.000 0.000 0.000; C 1.064 1.033 -1.103; H 1.207 0.538 -2.064; H 2.045 1.200 -0.653; H 0.609 2.007 -1.292; C 1.672 -1.713 1.240; O 0.629 -1.469 0.326; H 1.789 -2.792 1.345; H 2.620 -1.298 0.883; H 1.450 -1.285 2.221; C -2.453 -1.039 -0.287; O -1.413 -0.225 -0.782; H -2.766 -0.725 0.714; H -3.304 -0.951 -0.962; H -2.144 -2.086 -0.242; C -0.746 2.000 1.637; O -0.221 0.706 1.466; H -1.716 2.111 1.141; H -0.067 2.764 1.244; H -0.882 2.178 2.704"}}, {"species": "Si(OMe)3", "name": "trimethoxosilicon", "formula": "C3H9O3Si", "spin": "doublet", "⟨S²⟩_in_ωB97M-V": 0.751, "starts_relaxed": {"by the learned potential": 32, "by DFT, until clearly higher": 2}, "in_PBE0-D3(BJ)": {"bonds_to_the_centre": [{"ligand": "OMe", "count": 3, "distances_Å": {"Si–O": 1.635}, "bond_order": 0.82, "relaxed_force_constant_N_per_m": 456, "ligand's_intrinsic_charge_e": -0.45}], "angles_degrees": {"O–Si–O": [108]}, "centre's_charge_e": {"intrinsic": 1.34, "Bader": 2.45}, "centre's_intrinsic_spin_population": 0.73, "dipole_moment_D": 0.55, "highest_filled_level_eV": -5.62, "orbital_gap_eV": 3.81, "zero_point_energy_kJ_per_mol": 335.6, "entropy_at_298_K_J_per_mol_K": 427, "strongest_harmonic_infrared_bands_[cm⁻¹,km/mol]": [[823, 181], [1141, 726], [1209, 246], [3029, 204], [3098, 80]], "atoms_Å": "Si 0.000 0.000 0.000; C 1.445 -1.307 1.879; O 1.193 -0.985 0.527; H 1.682 -0.411 2.458; H 2.299 -1.983 1.908; H 0.588 -1.808 2.337; C 0.248 -0.805 -2.572; O 0.193 0.224 -1.608; H 0.373 -0.341 -3.551; H 1.093 -1.473 -2.386; H -0.674 -1.394 -2.581; C -0.594 2.602 0.453; O 0.165 1.447 0.743; H -0.453 2.915 -0.584; H -1.661 2.433 0.629; H -0.255 3.400 1.113"}}, {"species": "Me", "name": "methyl radical", "formula": "CH3", "smiles": "[CH3]", "spin": "doublet", "⟨S²⟩_in_ωB97M-V": 0.753}], "run_times": ["search over shapes, conformers and spins, with the learned potential OrbMol-v2, 3 runs (4 to 20 atoms): 14 to 43 s each on 4 vCPUs (AMD EPYC).", "PBE0-D3(BJ) relaxations and vibrations, in the DFT code, 2 runs (16 to 20 atoms): 60 to 64 s each on 8 vCPUs (AMD EPYC).", "single points in four functionals, with PBE0's charges and bond orders, in the DFT code, 2 runs (16 to 20 atoms): 38 to 59 s each on 8 vCPUs (AMD EPYC).", "PBE0-D3(BJ) relaxations and vibrations, in the DFT code (4 atoms): 14 s on 4 vCPUs (Intel Xeon).", "single points in four functionals, with PBE0's charges and bond orders, in the DFT code (4 atoms): 15 s on 4 vCPUs (AMD EPYC).", "CCSD(T) in a triple-zeta basis, and MP2 in a quadruple-zeta one, in the DFT code, 2 runs (16 to 20 atoms): 241 to 532 s each on 16 vCPUs (AMD EPYC).", "CCSD(T) in a triple-zeta basis, and MP2 in a quadruple-zeta one, in the DFT code (4 atoms): 4 s on 4 vCPUs (AMD EPYC).", "PBE0-D3(BJ) single points of the two unrelaxed fragments, in the DFT code (16 atoms): 5 s on 4 vCPUs (AMD EPYC)."]}